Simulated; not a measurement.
{"formula": "CuSeF", "space_group": "Pmn2_1", "property": "electric field gradients and quadrupole couplings", "method": {"name": "r²SCAN", "program": "dft", "known_error": "In our tests on 74 crystals, 83 quadrupole couplings of various elements lay typically 10% from the measured ones, and within 25% four times in five, though small ones can be far off."}, "notes": ["The gradients are for atoms at rest. Vzz is the tensor's principal value of largest size. A coupling is the size of eQVzz/h, for the isotope's tabulated quadrupole moment Q (Stone, IAEA, INDC(NDS)-0833, 2021)."], "caution": "Some of these results are doubtful; see the notes after them.", "structure": {"cell": {"a": 3.547, "b": 5.87, "c": 4.356}, "sites": [["Cu", "2a", 0, 0.1928, 0], ["Se", "2a", 0, 0.5457, 0.2494], ["F", "2a", 0, 0.9585, 0.6832]], "relaxed_in": "r²SCAN", "starting_structure": "a calculated one from the Open Quantum Materials Database"}, "values": {"sites": {"Cu": {"Vzz_1e21_V_per_m2": 1.32, "asymmetry": 0.95, "Vzz_axis": "at 36° to its shortest bond (to F)", "isotope": "63Cu", "quadrupole_coupling_size_MHz": 7.02, "highest_NQR_line_MHz": 4.01}, "Se": {"Vzz_1e21_V_per_m2": -29.6, "asymmetry": 0.48}, "F": {"Vzz_1e21_V_per_m2": -8.8, "asymmetry": 0.52}}}, "ground_state": {"method": "r²SCAN", "program": "dft", "energy_above_hull_meV_per_atom": 145, "magnetic_order": "none"}, "notes_on_the_results": {"notes": ["By Löwdin's projections, Cu's d orbitals hold 9.56 electrons, and dxy + dx²−y² − (dxz + dyz)/2 − dz² is +0.12, with z along the axis of Vzz. These counts move charge from anions to cations, so they compare only between sites with like neighbours, and to about 0.03 electron. A positive imbalance makes Vzz more positive, but uneven p orbitals, which aren't counted, often outweigh it.", "At Se and F, a coarser mesh of k-points may change the gradient by up to a quarter, or by 0.04 × 10²¹ V/m² where it is small.", "Where the asymmetry is near 1, Vzz's sign and axis say little.", "The remaining notes are on the crystal's structure and ground state.", "Another structure of this formula, one from Alexandria in space group C2/m, lies 66 meV per atom below the crystal."]}, "run_times": {"this_property": ["r²SCAN single point with electric field gradients (6 atoms, 4,160 k-points): 19 s on 16 vCPUs (AMD EPYC).", "r²SCAN single point with electric field gradients (6 atoms, 2,080 k-points): 39 s on 4 vCPUs (AMD EPYC).", "r²SCAN single point (6 atoms, 980 k-points): 28 s on 4 vCPUs (AMD EPYC).", "Together these used 9.5 vCPU-minutes."]}}